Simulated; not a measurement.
{"formula": "YAl3N4", "space_group": "Cm", "property": "a dopant's or impurity's charge states, levels and formation energy", "of": {"defect": "Zr on Al's site", "site": ["Al", "2a", 0.7508, 0, 0.414]}, "series": ["Guests on Al's site in YAl3N4 (Cm)", "Zr on Al's site in different crystals"], "results": {"r²SCAN": {"method": {"name": "r²SCAN supercell at one k-point, searched from several starting structures in PBEsol, corrected for its size, and set against HSE06's band edges, with the energies of the states that are stable or nearly so from a larger supercell of 144 atoms", "program": "VASP 6.6.1 for the supercells and the alignment of the band edges, and our DFT code for the host's permittivities, gap in HSE06 and competing phases, with our own scripts for the search, the relaxations and the size correction", "known_error": "As it's run here, against 33 measured levels of 4d and 5d metals on a site (21 in Si or Ge), this method was 0.18 eV off on average, or 14% of the gap (35% at worst), and mostly too high, where guessing mid-gap is 26% off. Any that it didn't find in the gap (5) count as at its edge. That passed our mark. As it's run here, 16 levels of single donors were 0.12 eV from measured ones on average, or 39% of their mean depth. It gave no value for 4 more, which may be the harder ones. The tests of the method as it's run here weren't blind: the calculation, and our rules for which values count, were refined after results on those cases had been seen, though nothing was fitted to them. With earlier builds and no larger supercell, a blind test missed our pass mark on 20 donors, whose depths were 0.15 eV from measured ones on average (75% of the mean depth). Formation energies were checked only for 8 interstitial 3d metals in Si, and were 0.43 eV (16%) from measured ones on average, and mostly too low.", "formation_energies": "They are VASP's, all lowered by 0.02 eV, which is our DFT code's difference from it on single points at a charge of +1, each with its own elements. That is because VASP's PAW files here are lighter."}, "values": {"host_band_gap_in_HSE06_eV": 3.71, "stable_charges": [1, 0], "further_charges_may_be_stable": true, "transition_levels": [{"charges": "+1/0", "above_valence_band_eV": null, "below_conduction_band_eV": null}], "formation_energy_with_fermi_level_at_valence_band_top_eV": {"+1": -1.9, "0": null, "-1": 5.53}, "formation_energy_with_fermi_level_in_mid_gap_eV": -0.04, "growth_for_these_energies": {"favours_the_defect": "most", "chemical_potentials_from_elements_at_0_K_eV": {"Zr": -1.34, "Al": -0.37}, "in_equilibrium_with": ["the phases into which the crystal would decompose, in its place", "solid AlN from the Materials Project", "solid YN from the Materials Project", "solid Y₁₁ZrN₁₂ (structure from our own calculations)"]}, "unpaired_electrons": {"+1": 0, "0": 1}}, "bader_charges": {"method": "Bader's partition of r²SCAN's density in our DFT code, on VASP's structures and spins, in units of e. They are usually much smaller than formal charges.", "by_the_cell's_charge": {"+1": {"guest": 2.3, "atom_that_it_replaces": 2.48, "nearest_neighbours": [{"element": "N", "count": 4, "mean_charge": -2.15, "in_the_perfect_crystal": -2.36}]}}}, "second_code": {"method": "Our DFT code repeated the stable states in r²SCAN as single points on VASP's structures and spins, with its own PAW files and its own energies of the elements. It then searched each for a lower electronic state, with the spin free and the atoms held. The structures, the band edges, any change in a larger supercell and any hydrogen-like estimate are taken from the first calculation, so those aren't checked. For a localised carrier only the closed shell at its structure was repeated, since its energy is taken from that.", "formation_energy_from_the_elements_in_mid_gap": {"VASP_eV": -1.0, "dft_eV": -1.01, "difference_as_percent": -1.9}, "search_by_charge": {"+1": "It found no state more than 0.05 eV lower."}}}, "HSE06": {"method": {"name": "HSE06 supercell at one k-point, with the atoms relaxed from where r²SCAN left them after a search in PBEsol, and corrected for its size, with r²SCAN's changes of energy in a larger supercell of 144 atoms", "program": "Our DFT code, after the semilocal runs in VASP 6.6.1, with our own scripts for the search, the relaxations and the size correction", "known_error": "As it's run here, against 33 measured levels of 4d and 5d metals on a site (21 in Si or Ge), this method was 0.12 eV off on average, or 10% of the gap (32% at worst), and mostly too high, where guessing mid-gap is 26% off. Any that it didn't find in the gap (6) count as at its edge. That passed our mark. As it's run here, 19 levels of single donors were 0.10 eV from measured ones on average, or 32% of their mean depth. It gave no value for 1 more, which may be the harder ones. The tests of the method as it's run here weren't blind: the calculation, and our rules for which values count, were refined after results on those cases had been seen, though nothing was fitted to them. With an earlier build of VASP, no larger supercell and the atoms held, a blind test missed our pass mark on 20 donors, whose depths were 0.13 eV from measured ones on average (59% of the mean depth)."}, "values": {"host_band_gap_eV": 3.73, "stable_charges": [1, 0], "further_charges_may_be_stable": true, "transition_levels": [{"charges": "+1/0", "above_valence_band_eV": 3.54, "below_conduction_band_eV": 0.19}], "capture_of_a_carrier": {"charge_before": 0, "captures": "hole", "zero_phonon_line_eV": 3.54, "relaxation_energy_eV": 0.86, "mean_phonon_energy_meV": 65, "huang_rhys_factor": 13.2, "classical_barrier_to_nonradiative_capture_eV": 2.08, "emission_peak_if_radiative_eV": 2.68, "emission_width_at_300_K_eV": 0.61}}}, "DD-RSH-CAM": {"method": {"name": "DD-RSH-CAM supercell at one k-point, with the atoms relaxed from where r²SCAN left them after a search in PBEsol, and corrected for its size, with r²SCAN's changes of energy in a larger supercell of 144 atoms", "program": "Our DFT code, after the semilocal runs in VASP 6.6.1, with our own scripts for the search, the relaxations and the size correction", "known_error": "As it's run here, against 31 measured levels of 4d and 5d metals on a site (21 in Si or Ge), this method was 0.17 eV off on average, or 13% of the gap (32% at worst), and mostly too high, where guessing mid-gap is 25% off. Any that it didn't find in the gap (6) count as at its edge. That passed our mark. It gave no value for 2 more. As it's run here, 20 levels of single donors were 0.15 eV from measured ones on average, or 50% of their mean depth, and mostly too deep. The tests of the method as it's run here weren't blind: the calculation, and our rules for which values count, were refined after results on those cases had been seen, though nothing was fitted to them. With an earlier build of VASP, no larger supercell and the atoms held, a blind test missed our pass mark on 17 donors, whose depths were 0.19 eV from measured ones on average (79% of the mean depth)."}, "values": {"host_band_gap_eV": 4.26, "stable_charges": [1, 0], "further_charges_may_be_stable": true, "transition_levels": [{"charges": "+1/0", "above_valence_band_eV": 4.01, "below_conduction_band_eV": 0.25}], "capture_of_a_carrier": {"charge_before": 0, "captures": "hole", "zero_phonon_line_eV": 4.01, "relaxation_energy_eV": 0.88, "mean_phonon_energy_meV": 66, "huang_rhys_factor": 13.3, "classical_barrier_to_nonradiative_capture_eV": 2.76, "emission_peak_if_radiative_eV": 3.12, "emission_width_at_300_K_eV": 0.62}}}}, "agreement": "The functionals r²SCAN, HSE06 and DD-RSH-CAM agree that this defect can turn positive (a donor level), and that it is stable at a charge of +1 and 0. A level counts here however deep it is, and needn't dope the crystal. Further charges may be stable in each. The one level that can be compared is (+1/0): HSE06 and DD-RSH-CAM put it 95% and 94% of the way up their gaps, and differ by 1% of the gap. Levels that aren't settled in r²SCAN are left out of this comparison, and may differ more. These results aren't independent: the hybrids start from r²SCAN's structures and spins, or from each other's, and try no other charge, and r²SCAN takes HSE06's band edges.", "formation_energy_from_the_elements_in_mid_gap": {"about": "The guest comes from its element at 0 K, and any atom that it replaces returns to its own, so no compound limits their chemical potentials. The Fermi level is in the middle of HSE06's gap, and each method has its own lowest charge there. The elements have r²SCAN's structures and magnetic orders in each method, but for weak moments and moves worth under 0.05 eV, and any change that r²SCAN found in a larger supercell is added in each. Unless it's noted otherwise, the r²SCAN and rev-vdW-DF2 values are VASP's, shifted by our DFT code's difference from it on single points in r²SCAN. The HSE06 value comes from the same code and supercells as its levels, with no dispersion forces. The rev-vdW-DF2 value comes from single points in VASP on r²SCAN's structures and spins, at each charge within 0.5 eV of the lowest in r²SCAN. HSE06's and rev-vdW-DF2's formation energies haven't been checked against measurements. HSE06's value rests on elemental Zr, and a hybrid is poorly suited to a metal with partly filled d bands.", "r²SCAN": {"program": "VASP, shifted towards our DFT code", "charge": 1, "energy_eV": -1.01}, "HSE06": {"program": "our DFT code", "charge": 1, "energy_eV": -1.03, "by_charge_with_fermi_level_at_valence_band_top_eV": {"+1": -2.9, "0": 0.65}}, "rev-vdW-DF2": {"program": "VASP, shifted towards our DFT code", "charge": 1, "energy_eV": -0.74}, "agreement": {"on_the_sign": "they agree", "spread_eV": 0.29, "spread_as_percent_of_the_mean_size": 31}}, "explaining_quantities": {"about": "These are for the first supercell, and the charges that came out stable, except those whose energy is only an estimate. Each functional relaxes from the last one's structure, and stops once it's predicted to gain under 8 meV more (16 in r²SCAN, after its first step), so distances may be a few hundredths of an Å off its own minimum, or still the last one's. One k-point can split bonds that should be equal, by as much as 6% for a soft centre in a narrow gap, and so a splitting of that size doesn't show a real distortion. A guest's move off its site may be false too. Orbitals are Kohn–Sham ones at the supercell's one k-point, which misses the band edges, and count from that functional's own valence-band top with no correction for the cell's charge, so they aren't transition levels. The nearest atoms needn't all be bonded.", "host_band_edges_on_r²SCAN's_structure_with_the_mean_potentials_aligned": {"r²SCAN": {"valence_band_top_eV": 0.0, "conduction_band_bottom_eV": 2.99}, "HSE06": {"valence_band_top_eV": -0.67, "conduction_band_bottom_eV": 3.04}}, "host_static_permittivity_in_r²SCAN_principal_values": [9.7, 9.8, 11.6], "r²SCAN": {"moments_and_shares": "within VASP's atomic spheres", "nearest_atoms_of_the_replaced_atom_Å": {"N": [1.86, 1.95, 2.0, 2.0]}, "by_charge": {"+1": {"nearest_atoms_Å": {"N": [2.03, 2.11, 2.13, 2.13]}, "guest_off_its_site_Å": 0.18, "largest_move_of_a_host_atom_Å": 0.18, "the_cell's_moment_μB": 0, "highest_filled_orbital": {"eV": -0.12, "percent_on_the_guest": 0}, "lowest_empty_orbital": {"eV": 3.38, "percent_on_the_guest": 47}}, "0": {"is_settled": false, "nearest_atoms_Å": {"N": [2.1, 2.12, 2.13, 2.22]}, "guest_off_its_site_Å": 0.23, "largest_move_of_a_host_atom_Å": 0.24, "percent_of_the_trapped_carrier_on_the_guest": 53}}}, "HSE06": {"moments_and_shares": "Hirshfeld's and Voronoi's, in our DFT code", "nearest_atoms_of_the_replaced_atom_Å": {"N": [1.86, 1.95, 2.0, 2.0]}, "by_charge": {"+1": {"nearest_atoms_Å": {"N": [2.01, 2.08, 2.11, 2.11]}, "guest_off_its_site_Å": 0.18, "largest_move_of_a_host_atom_Å": 0.16, "the_cell's_moment_μB": 0, "highest_filled_orbital": {"eV": -0.12, "percent_on_the_guest": 0}, "lowest_empty_orbital": {"eV": 4.29, "percent_on_the_guest": 22}}, "0": {"nearest_atoms_Å": {"N": [2.08, 2.11, 2.12, 2.21]}, "guest_off_its_site_Å": 0.21, "largest_move_of_a_host_atom_Å": 0.23, "the_cell's_moment_μB": 1, "moment_on_the_guest_μB": 0.38, "highest_filled_orbital": {"eV": 2.9, "percent_on_the_guest": 32}, "lowest_empty_orbital": {"eV": 4.29, "percent_on_the_guest": 20}}}}, "DD-RSH-CAM": {"moments_and_shares": "Hirshfeld's and Voronoi's, in our DFT code", "nearest_atoms_of_the_replaced_atom_Å": {"N": [1.86, 1.95, 2.0, 2.0]}, "by_charge": {"+1": {"nearest_atoms_Å": {"N": [2.01, 2.08, 2.11, 2.11]}, "guest_off_its_site_Å": 0.17, "largest_move_of_a_host_atom_Å": 0.16, "the_cell's_moment_μB": 0, "highest_filled_orbital": {"eV": -0.12, "percent_on_the_guest": 0}, "lowest_empty_orbital": {"eV": 4.98, "percent_on_the_guest": 14}}, "0": {"nearest_atoms_Å": {"N": [2.08, 2.11, 2.11, 2.21]}, "guest_off_its_site_Å": 0.21, "largest_move_of_a_host_atom_Å": 0.22, "the_cell's_moment_μB": 1, "moment_on_the_guest_μB": 0.38, "highest_filled_orbital": {"eV": 3.08, "percent_on_the_guest": 32}, "lowest_empty_orbital": {"eV": 4.97, "percent_on_the_guest": 14}}}}}, "structure": {"host": {"relaxed_in": "r²SCAN", "relaxed_by": "our DFT code", "cell": {"a": 11.845, "b": 3.271, "c": 5.736, "beta": 118.34}, "sites": [["Y", "2a", 0, 0, 0], ["Al", "2a", 0.2359, 0, 0.8852], ["Al", "2a", 0.4979, 0, 0.4855], ["Al", "2a", 0.7508, 0, 0.414], ["N", "2a", 0.053, 0, 0.6809], ["N", "2a", 0.3036, 0, 0.2896], ["N", "2a", 0.5731, 0, 0.2669], ["N", "2a", 0.7878, 0, 0.784]], "starting_structure": "an ordered model of a disordered alloy, made by putting other elements into a structure from the Materials Project or the Crystallography Open Database and relaxing it with the learned potential PET-OMat"}, "defect_in_r²SCAN": {"supercell_vectors_Å": [[0.0, -9.812, 0.0], [9.133, 0.0, 5.029], [-8.634, -4.906, 5.067]], "the_16_nearest_atoms_from_the_guest_by_charge_Å": {"+1": [["N", -1.87, 0.0, -0.79], ["N", -0.75, 0.0, 1.97], ["N", 0.89, 1.78, -0.76], ["N", 0.89, -1.78, -0.76], ["N", 2.57, 0.0, 1.22], ["Al", 2.63, 1.69, 0.29], ["Al", 2.63, -1.69, 0.28], ["Y", 1.24, 0.0, 3.01], ["Al", -0.16, -3.32, -0.09], ["Al", -0.16, 3.32, -0.09], ["Al", -1.64, 1.66, 2.37], ["Al", -1.64, -1.66, 2.37], ["Al", -3.39, 0.0, 0.31], ["Y", -2.06, -1.64, -2.18], ["Y", -2.06, 1.64, -2.18], ["Al", 1.11, -1.67, -2.79]], "0, not settled": [["N", -2.0, 0.0, -0.64], ["N", 0.87, 1.82, -0.67], ["N", 0.87, -1.83, -0.67], ["N", -0.89, -0.01, 2.04], ["N", 2.56, -0.01, 1.31], ["Al", 2.59, 1.68, 0.39], ["Al", 2.58, -1.7, 0.39], ["Y", 1.11, -0.01, 3.0], ["Al", -0.22, 3.31, 0.01], ["Al", -0.22, -3.32, 0.01], ["Y", -2.07, 1.6, -2.06], ["Y", -2.07, -1.6, -2.06], ["Al", 1.03, 1.65, -2.7], ["Al", 1.03, -1.66, -2.7], ["Al", -1.73, 1.64, 2.46], ["Al", -1.73, -1.65, 2.46]]}}}, "notes": {"on all the methods": ["Charges from +1 to −3 were calculated, in a supercell of 72 atoms whose images lie 9.8 Å apart. There, at one mean-value k-point, away from Γ, VASP relaxed 98 defect structures with PBEsol, and then, with r²SCAN, the best at each charge that the defect held. A relaxation stops, often at its first step in the second functional, once it is predicted to gain under 4 meV more in the first or 8 meV in the second (16 after its first step), and that gain is counted. One that runs out of steps may have up to 50 meV left. The size correction (after Kumagai and Oba) uses a static permittivity of 9.7 to 11.6 by axis. Of the structures in PBEsol, 20 began from random distortions on the reported site, at charges of +1, 0 and −1. Where PBEsol left other forms near the best there, the lowest few were relaxed in r²SCAN too. That stage found no clearly lower state that is counted. Each of three sites of Al had its own search through the charges. The numbers here are for the site Al3, on which the defect costs least in r²SCAN, to within 0.05 eV, at a charge of 0.", "The levels on the other sites are only for information, and are from r²SCAN's energies in the first supercell, counted from HSE06's valence-band top. On Al1 it costs 0.21 eV more in mid-gap, and has (+1/0) at 3.06 eV. On Al2 it costs 0.33 eV more in mid-gap, and has (+1/0) at 3.09 eV.", "Only the nearest neighbours are listed, so longer bonds may be left out.", "An element's sites are numbered in the order in which the structure lists them.", "Every value leaves out spin–orbit coupling, which in r²SCAN hardly changes the host's gap.", "The host was relaxed with its symmetry kept. On a coarser k-mesh that both codes took, VASP's gap with the supercell's PAW files differs from our DFT code's in HSE06 by −0.021 eV (−0.6%), and in DD-RSH-CAM by −0.032 eV (−0.8%).", "DD-RSH-CAM's share of exact exchange comes from the electronic permittivity in r²SCAN, and wasn't made self-consistent. Fitted to the screening in the random-phase approximation on r²SCAN's bands, its inverse range is 1.39 Å⁻¹.", "The search can still miss a lower structure. In 91 settled defects of a random sample, twelve further random starting structures at each charge that they held lowered the least energy at some Fermi level by over 0.1 eV in 11, in r²SCAN's first supercell. The median of those falls was 0.4 eV (17% of the gap), and the largest 1.9 eV. Counting unstable charges too, 27 of 424 states fell by over 0.1 eV. This record's values include no such further random structures.", "To scale any error here, 0.1 eV is 2.7% of this crystal's gap in HSE06. The tests and other runs of ours that the methods' notes cite mostly used earlier builds of the programs."], "on r²SCAN": ["Aligned by the mean electrostatic potential, HSE06's valence-band top lies 0.67 eV below r²SCAN's, and its conduction-band bottom 0.05 eV above r²SCAN's, whose gap is 2.99 eV with the supercell's settings. Unless it is said below, a deep level stays put while those edges move, so its depth changes by that edge's shift.", "With r²SCAN, VASP also relaxed the states that are stable or nearly so in a larger supercell, of 144 atoms whose images lie 12.4 Å apart, and corrected them likewise. That changed their energies by −0.04 eV at +1 and −0.03 eV at 0 with the electron trapped. The results include those changes, while the structures and the relaxation that follows a capture are the first cell's. Any other charge takes the change of the nearest one that was repeated without a trapped carrier. Counting from the valence-band top, the first cell alone gave (+1/0) at 3.22 eV. Not all of that is settled.", "It isn't known whether the defect can turn negative.", "At a charge of +1, it has 4 N at 2.03 to 2.13 Å, where Al had 4 N at 1.86 to 2.00 Å. At a charge of 0 the defect has the localised electron. 53% of its orbital is on one Zr. The Zr's 5 bonds to N, of 2.03 to 2.85 Å, change by between −0.01 and +0.12 Å.", "These energies put the crystal 276 meV per atom above its competing phases of other formulas, so it is taken as level with them, which narrows the chemical potentials' range or fixes them.", "The following capture's numbers are only for information, and aren't settled, since the energy of one of its two charges isn't. At a charge of 0 the defect can capture a hole from the valence-band top, which frees 3.23 eV. The atoms then move, by 2.2 amu^½ Å in mass-weighted distance, and give 0.72 eV to phonons, so the emission peaks at 2.50 eV. Of that relaxation, 0.21 eV is the correction for the cell's size, mostly for the ions' polarisation beyond it. The motion and its forces are only those within the cell. By the forces that set off that motion, the phonons' mean energy is 66 meV, and so the Huang–Rhys factor is 11. That makes the band 0.52 eV wide at half its height in the cold, and 0.56 eV at 300 K. The two states' parabolas cross 2.2 eV up, which is the classical barrier to capture without light. Any error in HSE06's gap passes into these energies.", "Where Zr has a partly filled d or f shell, its levels are less sure, since r²SCAN misplaces such a shell.", "At a charge of 0 the electron is loosely trapped. In our tests such ones came out up to 1.1 eV deeper than in HSE06, so that charge's energy and levels aren't settled.", "These numbers aren't settled, and are only for information. With the Fermi level at the valence-band top, the formation energy came out at 1.33 eV at a charge of 0. A localised carrier's energy is from an orbital of the distorted cell without it, and moves with its band edge from r²SCAN to HSE06. Counted from the valence-band top, the runs put the level (+1/0) at 3.23 eV.", "With the Fermi level at the valence-band top, the formation energy is 9.88 eV at a charge of −2 and 14.88 eV at −3. By these runs those charges are never stable, and in a larger cell the defect may not keep them.", "N₂ is taken as no richer than at 1000 K and 1 bar, and all else is at 0 K. With the Fermi level less than 1.90 eV above the valence-band top its energy is below zero, so it would form until it had pushed the Fermi level back. No growth is in equilibrium with so unstable a crystal. ", "HSE06 often makes so wide a gap too narrow, by a few tenths of an eV or, in the widest, by over 2 eV, so levels may lie further from one edge or both than is given, and one just inside the true gap may be missed. The edges' error also passes into the formation energies of charged states, and of those with a shallow or localised carrier.", "The chemical potentials rest on energies at 0 K in r²SCAN, by our DFT code, of the elements, the host and any competing phases, each relaxed within its symmetry and searched for lower magnetic states in small cells. Those phases were picked from lists of known and predicted crystals by earlier calculations and learned potentials' estimates, so one may have been missed. Unmeasured cells that seem to be only the host with a little of the guest weren't counted.", "The formation energy depends only on the difference between the two chemical potentials, and other pairs may give the same.", "The potentials depend on a compound of which our lists have no measured structure. If it isn't really so stable, the defect would usually cost less."], "on HSE06": ["Our DFT code then relaxed the perfect cell and seven of the defect's structures in HSE06, on the same lattice. The perfect cell's atoms moved by up to 0.01 Å, which gained 0.02 eV, and the defect's structures were given the same moves beforehand. The valence-band top and the gap of 3.73 eV are HSE06's by our DFT code for the crystal's own cell, whose atoms were relaxed likewise, but on a k-mesh and with its symmetry kept. That widened the gap by 0.02 eV.", "At each structure's end our DFT code searched for a lower electronic state, with the net spin free. The atoms were held in that search, so it can miss a state that is lower only once they have moved. For the states that count it found none more than 0.03 eV lower.", "With r²SCAN, VASP also relaxed the states that are stable or nearly so in a larger supercell, of 144 atoms whose images lie 12.4 Å apart, and corrected them likewise. That changed their energies by −0.04 eV at +1 and −0.03 eV at 0. HSE06 wasn't run in that cell, and its energies at those charges are given the same changes. Any other charge takes the change of the nearest one that was repeated without a trapped carrier. Where its own electron is spread and not trapped, that state takes the change of the one without it.", "As the Fermi level rises through the gap, the defect's charge goes from +1 to 0. (+1/0) lies 3.54 eV above the valence-band top and 0.19 eV below the conduction-band bottom. No negative state was found to be stable in the gap (but no starting structure put a second electron into the first one's distortion).", "Counting from the valence-band top, the study from r²SCAN's energies, in HSE06's gap of 3.71 eV on r²SCAN's structure, has (+1/0) at 3.23 eV. That study's energy at a charge of 0 isn't plain r²SCAN's, whose self-interaction tends to spread a carrier. The trapped electron's energy is taken from its orbital, as calculated in the same structure without that carrier. Not all of that study's levels are settled.", "At a charge of +1, it has 4 N at 2.01 to 2.11 Å, where Al had 4 N at 1.86 to 2.00 Å. At a charge of 0, with one unpaired electron and 38% of the atoms' spin on one Zr, it has 4 N at 2.08 to 2.21 Å, where Al had 4 N at 1.86 to 2.00 Å.", "The defect's own relaxation in HSE06 gained 0.03 eV at +1, 0.01 eV at 0, 0.01 eV at −1, 0.02 eV at −2 and 0.03 eV at −3. With self-interaction taken out, the study in r²SCAN traps an electron 0.48 eV from the conduction-band bottom, at a charge of 0. Methods can differ by half an eV or more on such a carrier, even on one structure.", "At a charge of 0 the defect can capture a hole from the valence-band top, which frees 3.54 eV. The atoms then move, by 2.4 amu^½ Å in mass-weighted distance, and give 0.86 eV to phonons, so the emission peaks at 2.68 eV. Of that relaxation, 0.22 eV is the correction for the cell's size, mostly for the ions' polarisation beyond it. The motion and its forces are only those within the cell. By the forces that set off that motion, the phonons' mean energy is 65 meV, and so the Huang–Rhys factor is 13. That makes the band 0.56 eV wide at half its height in the cold, and 0.61 eV at 300 K. The two states' parabolas cross 2.1 eV up, which is the classical barrier to capture without light. Any error in HSE06's gap passes into these energies. Stiff modes rule the phonons' mean energy, so the Huang–Rhys factor is a lower bound. This isn't the light of a transition within Zr's own d or f shells, which wasn't calculated. This hybrid's light, as it's calculated here, wasn't checked against measurement.", "Where Zr has a partly filled d or f shell, its levels are less sure, since its starting structures and spins come from semilocal functionals, and a hybrid too can misplace such a shell.", "HSE06 often makes so wide a gap too narrow, by a few tenths of an eV or, in the widest, by over 2 eV, so levels may lie further from one edge or both than is given, and one just inside the true gap may be missed."], "on DD-RSH-CAM": ["Our DFT code then relaxed the perfect cell and seven of the defect's structures in DD-RSH-CAM, on the same lattice. The perfect cell's atoms moved by up to 0.01 Å, which gained 0.03 eV, and the defect's structures were given the same moves beforehand. The valence-band top and the gap of 4.26 eV are DD-RSH-CAM's by our DFT code for the crystal's own cell, whose atoms were relaxed likewise, but on a k-mesh and with its symmetry kept. That widened the gap by 0.04 eV. DD-RSH-CAM's share of exact exchange falls from 100% at short range to 20% at long range, which is the inverse of the crystal's electronic permittivity, and is half way between at 0.3 Å.", "At each structure's end our DFT code searched for a lower electronic state, with the net spin free. The atoms were held in that search, so it can miss a state that is lower only once they have moved. For the states that count it found none more than 0.03 eV lower.", "With r²SCAN, VASP also relaxed the states that are stable or nearly so in a larger supercell, of 144 atoms whose images lie 12.4 Å apart, and corrected them likewise. That changed their energies by −0.04 eV at +1 and −0.03 eV at 0. DD-RSH-CAM wasn't run in that cell, and its energies at those charges are given the same changes. Any other charge takes the change of the nearest one that was repeated without a trapped carrier. Where its own electron is spread and not trapped, that state takes the change of the one without it.", "As the Fermi level rises through the gap, the defect's charge goes from +1 to 0. (+1/0) lies 4.01 eV above the valence-band top and 0.25 eV below the conduction-band bottom. No negative state was found to be stable in the gap (but no starting structure put a second electron into the first one's distortion).", "Counting from the valence-band top, the study from r²SCAN's energies, in HSE06's gap of 3.7 eV, has (+1/0) at 3.23 eV. That puts (+1/0) 0.48 eV below HSE06's conduction-band bottom. That study's energy at a charge of 0 isn't plain r²SCAN's, whose self-interaction tends to spread a carrier. The trapped electron's energy is taken from its orbital, as calculated in the same structure without that carrier. Not all of that study's levels are settled.", "At a charge of +1, it has 4 N at 2.01 to 2.11 Å, where Al had 4 N at 1.86 to 2.00 Å. At a charge of 0, with one unpaired electron and 38% of the atoms' spin on one Zr, it has 4 N at 2.08 to 2.21 Å, where Al had 4 N at 1.86 to 2.00 Å.", "The defect's own relaxation in DD-RSH-CAM gained 0.03 eV at +1, 0.01 eV at 0, 0.02 eV at −1, 0.02 eV at −2 and 0.04 eV at −3. With self-interaction taken out, the study in r²SCAN traps an electron 0.48 eV from the conduction-band bottom, at a charge of 0. Methods can differ by half an eV or more on such a carrier, even on one structure.", "At a charge of 0 the defect can capture a hole from the valence-band top, which frees 4.01 eV. The atoms then move, by 2.4 amu^½ Å in mass-weighted distance, and give 0.88 eV to phonons, so the emission peaks at 3.12 eV. Of that relaxation, 0.22 eV is the correction for the cell's size, mostly for the ions' polarisation beyond it. The motion and its forces are only those within the cell. By the forces that set off that motion, the phonons' mean energy is 66 meV, and so the Huang–Rhys factor is 13. That makes the band 0.57 eV wide at half its height in the cold, and 0.62 eV at 300 K. The two states' parabolas cross 2.8 eV up, which is the classical barrier to capture without light. Any error in DD-RSH-CAM's gap passes into these energies. Stiff modes rule the phonons' mean energy, so the Huang–Rhys factor is a lower bound. This isn't the light of a transition within Zr's own d or f shells, which wasn't calculated. This hybrid's light, as it's calculated here, wasn't checked against measurement.", "Where Zr has a partly filled d or f shell, its levels are less sure, since its starting structures and spins come from semilocal functionals, and a hybrid too can misplace such a shell."]}, "run_times": ["HSE06 single point, with a search for lower states, in our DFT code, 2 runs (72 atoms): 77 to 175 s each on 8 vCPUs (AMD EPYC).", "HSE06 relaxation, with a search for lower states, in our DFT code, 8 runs (72 atoms): 117 to 1,794 s each on 8 vCPUs (AMD EPYC, Intel Xeon).", "HSE06 band edges of the host in our DFT code (8 atoms): 15 s on 16 vCPUs (AMD EPYC).", "HSE06 relaxation of the host's own cell in our DFT code (8 atoms): 34 s on 8 vCPUs (AMD EPYC).", "HSE06 band edges of the host in our DFT code (8 atoms): 35 s on 8 vCPUs (Intel Xeon).", "DD-RSH-CAM single point, with a search for lower states, in our DFT code, 2 runs (72 atoms): 261 to 324 s each on 8 vCPUs (AMD EPYC, Intel Xeon).", "DD-RSH-CAM relaxation, with a search for lower states, in our DFT code, 8 runs (72 atoms): 179 to 1,935 s each on 8 vCPUs (AMD EPYC, Intel Xeon).", "DD-RSH-CAM band edges of the host in our DFT code (8 atoms): 25 s on 16 vCPUs (AMD EPYC).", "DD-RSH-CAM relaxation of the host's own cell in our DFT code (8 atoms): 42 s on 8 vCPUs (AMD EPYC).", "DD-RSH-CAM band edges of the host in our DFT code (8 atoms): 39 s on 8 vCPUs (AMD EPYC).", "HSE06 single point of a reference in our DFT code, 2 runs (1 to 2 atoms): 12 to 71 s each on 8 vCPUs (AMD EPYC, Intel Xeon).", "r²SCAN single point, with a search for lower states, in our DFT code, 3 runs (72 atoms): 29 to 81 s each on 8 vCPUs (AMD EPYC, Intel Xeon).", "r²SCAN single point of a reference in our DFT code, 2 runs (1 to 2 atoms): 3 to 12 s each on 8 vCPUs (AMD EPYC, Intel Xeon)."]}